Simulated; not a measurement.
{"material": "amorphous P₀.₈Be₀.₂O₂.₂ on InAlAs₂", "family": "amorphous insulators on silicon, germanium and other cubic channels", "design": {"channel": "InAlAs2", "host": "P", "guest": "Be", "share": 0.2, "nitrogen": 0}, "what": "one cell of amorphous P₀.₈Be₀.₂O₂.₂", "formula": "Be7O77P28", "method": "Quenched from the melt with the learned potential PET-MAD, which also gave the vibrations, and relaxed with its cell in r²SCAN (our DFT code). The gap with vibrations is from one snapshot, so its difference from the gap at rest is noisy. A gap is at Γ. It passes over one filled level for every 20 anions, and up to as many empty ones that are spread over fewer than ten atoms. The optical permittivity is from r²SCAN in VASP.", "check_against_measurements": {"summary": "This method failed its check, against internal photoemission from one group on 12 channels and photoemission from seven groups on silicon. Between channels, a change in the insulator's conduction edge over the channel's valence edge was 0.68 eV off (root mean square), where 0.5 was allowed and predicting no change gives 0.70. A change of insulator was 0.69 eV off for electrons, against 0.64, and 0.87 for holes, against 0.92. Without silica, both were about twice as far off as predicting no change. Against internal photoemission, the conduction edges of insulators other than silica lay 0.5 eV too low on silicon, on average, and 0.5 eV too high on germanium. Barriers for holes were 0.7 eV too high on average, and Al₂O₃'s and HfO₂'s on silicon 0.9 to 2.3 eV too high. Nine of the alloy channels weren't compared, SiGe among them. The channel's gap, which the barrier for electrons subtracts, is unchecked, as are the density, the permittivity and the bonds.", "properties": {}}, "caveats": ["By our own rule, a cell is partly crystallised if its cations' strongest Bragg peak is over half a perfect crystal's. Glassy ones have 0.15 to 0.4 of it, and some lie between.", "The hybrid's gaps of these glasses can miss those of real films by about 2 eV either way. Silica's is 9.9 eV against a measured 8.9 (Afanas'ev and Stesmans, 2000)."], "quench_ps": 13.8, "partly_crystallised": false, "density_g_cm3": 1.802, "optical_permittivity_zz": 1.923, "gap_ev": {"r2scan": 4.995, "hse06": 6.143, "dielectric_dependent_pbe0": 9.869, "dielectric_dependent_pbe0_with_vibrations": 9.433}, "cations": {"Be": {"anions_around": 3.714, "median_bond_angstrom": 1.596}, "P": {"anions_around": 4.0, "median_bond_angstrom": 1.569}}, "largest_force_left_ev_angstrom": 0.633, "structure_from_learned_potential": {"lattice_angstrom": [[13.017, 0.0, 0.0], [0.0, 13.017, 0.0], [0.0, 0.0, 13.017]], "sites_fractional": [["O", 0.7758, 0.9206, 0.4728], ["P", 0.0316, 0.1872, 0.1797], ["P", 0.0751, 0.5162, 0.0083], ["Be", 0.2695, 0.6684, 0.6744], ["P", 0.5508, 0.3054, 0.888], ["O", 0.965, 0.8973, 0.2128], ["O", 0.5363, 0.3946, 0.8229], ["O", 0.9498, 0.9771, 0.5609], ["P", 0.6762, 0.4684, 0.1966], ["O", 0.1376, 0.8653, 0.1372], ["O", 0.3475, 0.7481, 0.6443], ["O", 0.3439, 0.897, 0.2803], ["P", 0.3377, 0.6812, 0.2306], ["O", 0.0826, 0.7857, 0.5562], ["O", 0.991, 0.171, 0.0643], ["O", 0.6927, 0.7283, 0.651], ["O", 0.6458, 0.6182, 0.5045], ["O", 0.7932, 0.5672, 0.6102], ["O", 0.5027, 0.7307, 0.5382], ["Be", 0.7474, 0.6616, 0.8741], ["P", 0.3376, 0.4482, 0.2282], ["P", 0.7483, 0.5866, 0.0809], ["Be", 0.5506, 0.0992, 0.8341], ["P", 0.8575, 0.9954, 0.5016], ["O", 0.6679, 0.0944, 0.8556], ["O", 0.7539, 0.4028, 0.6962], ["O", 0.5103, 0.6385, 0.364], ["O", 0.8177, 0.8109, 0.3074], ["O", 0.8408, 0.1846, 0.9007], ["P", 0.9526, 0.5805, 0.8394], ["O", 0.8097, 0.7211, 0.4922], ["P", 0.516, 0.9014, 0.7464], ["O", 0.7468, 0.4622, 0.0923], ["O", 0.467, 0.8972, 0.6297], ["O", 0.6719, 0.281, 0.9069], ["O", 0.8832, 0.2251, 0.4266], ["P", 0.4145, 0.8066, 0.5709], ["O", 0.1967, 0.7778, 0.972], ["O", 0.1084, 0.0918, 0.1639], ["O", 0.3791, 0.4123, 0.3245], ["P", 0.7696, 0.195, 0.4719], ["O", 0.7098, 0.7678, 0.8365], ["P", 0.7373, 0.1875, 0.8592], ["P", 0.7877, 0.5133, 0.7176], ["O", 0.1462, 0.0862, 0.962], ["O", 0.9765, 0.7831, 0.0556], ["O", 0.9152, 0.2886, 0.6736], ["O", 0.7188, 0.4336, 0.2928], ["P", 0.0212, 0.8724, 0.1087], ["P", 0.9565, 0.143, 0.3761], ["O", 0.7533, 0.2799, 0.5572], ["O", 0.3028, 0.707, 0.3358], ["O", 0.0063, 0.9745, 0.0449], ["O", 0.3626, 0.8495, 0.4783], ["O", 0.8797, 0.6605, 0.8718], ["P", 0.0718, 0.0781, 0.0432], ["O", 0.0654, 0.1496, 0.3971], ["O", 0.9036, 0.5064, 0.7562], ["O", 0.9756, 0.7085, 0.241], ["O", 0.9971, 0.6028, 0.5834], ["O", 0.223, 0.4407, 0.2059], ["O", 0.7062, 0.626, 0.9832], ["O", 0.4824, 0.8156, 0.8089], ["O", 0.9402, 0.1627, 0.2504], ["O", 0.0569, 0.6212, 0.8007], ["O", 0.3239, 0.8742, 0.0899], ["O", 0.1006, 0.6723, 0.425], ["P", 0.0894, 0.656, 0.5515], ["P", 0.2298, 0.8026, 0.0748], ["P", 0.8045, 0.2913, 0.6685], ["O", 0.2466, 0.7071, 0.1498], ["O", 0.4966, 0.0115, 0.7785], ["O", 0.3887, 0.4001, 0.1261], ["O", 0.6904, 0.1881, 0.3951], ["O", 0.8951, 0.0408, 0.3852], ["O", 0.4974, 0.5269, 0.0193], ["Be", 0.7551, 0.814, 0.4192], ["P", 0.929, 0.8023, 0.288], ["P", 0.4084, 0.8749, 0.1869], ["O", 0.722, 0.5663, 0.7924], ["O", 0.0502, 0.5948, 0.0873], ["O", 0.249, 0.6266, 0.7834], ["O", 0.1787, 0.8548, 0.392], ["O", 0.0837, 0.2852, 0.2028], ["O", 0.5154, 0.3273, 0.0078], ["O", 0.6366, 0.7853, 0.4092], ["O", 0.7365, 0.22, 0.7352], ["O", 0.5005, 0.203, 0.8632], ["O", 0.6689, 0.5923, 0.176], ["O", 0.3644, 0.5697, 0.2063], ["P", 0.7275, 0.821, 0.7353], ["Be", 0.9612, 0.6714, 0.1221], ["Be", 0.3025, 0.8308, 0.3753], ["P", 0.4939, 0.428, 0.0698], ["O", 0.9886, 0.8299, 0.3906], ["O", 0.5711, 0.4175, 0.167], ["O", 0.9806, 0.5032, 0.9296], ["O", 0.1512, 0.4505, 0.7739], ["O", 0.4278, 0.7488, 0.1903], ["O", 0.8513, 0.6267, 0.1092], ["P", 0.1662, 0.5529, 0.8148], ["Be", 0.1397, 0.3805, 0.1544], ["O", 0.7955, 0.0975, 0.5397], ["O", 0.1674, 0.5536, 0.9405], ["P", 0.5693, 0.696, 0.4393], ["O", 0.094, 0.4106, 0.05], ["P", 0.0946, 0.7937, 0.4364], ["P", 0.7391, 0.6659, 0.5625], ["O", 0.6365, 0.8993, 0.7156], ["O", 0.1937, 0.6277, 0.5915], ["O", 0.4996, 0.93, 0.1578], ["O", 0.8266, 0.8626, 0.706]]}, "structure_after_r2scan": {"lattice_angstrom": [[12.793, -0.747, 0.301], [-0.747, 13.69, -0.801], [0.301, -0.801, 11.467]], "sites_fractional": [["O", 0.756, 0.9228, 0.4587], ["P", 0.056, 0.1398, 0.136], ["P", 0.0582, 0.4764, 0.9913], ["Be", 0.2689, 0.7203, 0.7679], ["P", 0.4427, 0.2663, 0.9491], ["O", 0.0249, 0.8833, 0.1952], ["O", 0.3421, 0.3053, 0.9459], ["O", 0.7814, 0.0861, 0.5976], ["P", 0.7, 0.4653, 0.2447], ["O", 0.1958, 0.8577, 0.0918], ["O", 0.3662, 0.7415, 0.6821], ["O", 0.4037, 0.8952, 0.2941], ["P", 0.3446, 0.6834, 0.2101], ["O", 0.0895, 0.8801, 0.6048], ["O", 0.016, 0.0983, 0.0069], ["O", 0.7138, 0.7322, 0.6658], ["O", 0.6483, 0.6251, 0.4902], ["O", 0.8041, 0.5827, 0.5766], ["O", 0.5218, 0.7411, 0.5446], ["Be", 0.7532, 0.6393, 0.8868], ["P", 0.2996, 0.4736, 0.2532], ["P", 0.7611, 0.5724, 0.1059], ["Be", 0.5469, 0.1034, 0.8938], ["P", 0.7848, 0.0308, 0.4812], ["O", 0.6453, 0.1746, 0.8646], ["O", 0.7253, 0.4153, 0.6082], ["O", 0.4953, 0.6232, 0.3564], ["O", 0.8556, 0.8206, 0.289], ["O", 0.729, 0.3568, 0.8657], ["P", 0.9458, 0.5489, 0.8216], ["O", 0.8185, 0.7368, 0.473], ["P", 0.5464, 0.8883, 0.8137], ["O", 0.7583, 0.4544, 0.1154], ["O", 0.5006, 0.889, 0.6831], ["O", 0.5301, 0.3089, 0.8564], ["O", 0.8666, 0.2156, 0.3688], ["P", 0.4336, 0.8033, 0.6054], ["O", 0.2746, 0.7727, 0.9059], ["O", 0.146, 0.0661, 0.1156], ["O", 0.2769, 0.4974, 0.3773], ["P", 0.7394, 0.1928, 0.3651], ["O", 0.7351, 0.7484, 0.8777], ["P", 0.6472, 0.2774, 0.8298], ["P", 0.7755, 0.512, 0.6744], ["O", 0.1828, 0.0341, 0.8826], ["O", 0.032, 0.7391, 0.0331], ["O", 0.8526, 0.2888, 0.6259], ["O", 0.7538, 0.4438, 0.3442], ["P", 0.0742, 0.841, 0.0744], ["P", 0.9563, 0.1462, 0.3692], ["O", 0.7009, 0.2579, 0.48], ["O", 0.2973, 0.7261, 0.3228], ["O", 0.0528, 0.9174, 0.9903], ["O", 0.3804, 0.8464, 0.5145], ["O", 0.8841, 0.6275, 0.8774], ["P", 0.1097, 0.0262, 0.9806], ["O", 0.0572, 0.1901, 0.4101], ["O", 0.8873, 0.4902, 0.7119], ["O", 0.0131, 0.7137, 0.2544], ["O", 0.9749, 0.7152, 0.6617], ["O", 0.2148, 0.4234, 0.1724], ["O", 0.7078, 0.597, 0.0046], ["O", 0.4997, 0.8045, 0.8711], ["O", 0.9689, 0.1066, 0.2241], ["O", 0.0583, 0.5829, 0.7813], ["O", 0.3862, 0.8651, 0.0753], ["O", 0.1181, 0.7343, 0.4976], ["P", 0.0801, 0.7626, 0.6402], ["P", 0.2904, 0.7966, 0.0312], ["P", 0.7442, 0.298, 0.6061], ["O", 0.2782, 0.7037, 0.0995], ["O", 0.538, 0.9924, 0.869], ["O", 0.3962, 0.4097, 0.2213], ["O", 0.6959, 0.2138, 0.2592], ["O", 0.9032, 0.0493, 0.4128], ["O", 0.5174, 0.4955, 0.069], ["Be", 0.7637, 0.8134, 0.3951], ["P", 0.9689, 0.81, 0.2882], ["P", 0.4661, 0.8599, 0.1854], ["O", 0.7118, 0.5582, 0.7721], ["O", 0.0511, 0.5589, 0.0887], ["O", 0.2519, 0.6022, 0.7694], ["O", 0.2137, 0.8871, 0.4112], ["O", 0.0978, 0.2442, 0.1575], ["O", 0.4988, 0.3068, 0.0745], ["O", 0.6463, 0.7654, 0.3717], ["O", 0.649, 0.2599, 0.6849], ["O", 0.4495, 0.1562, 0.9395], ["O", 0.6941, 0.581, 0.2293], ["O", 0.3418, 0.5718, 0.1863], ["P", 0.7566, 0.8129, 0.7806], ["Be", 0.9887, 0.6504, 0.1263], ["Be", 0.3304, 0.8418, 0.3904], ["P", 0.4988, 0.4147, 0.1391], ["O", 0.0175, 0.8605, 0.4073], ["O", 0.5856, 0.4118, 0.2347], ["O", 0.9604, 0.4696, 0.9067], ["O", 0.1514, 0.4311, 0.6944], ["O", 0.4546, 0.7376, 0.1788], ["O", 0.8682, 0.6239, 0.1237], ["P", 0.1656, 0.5213, 0.7744], ["Be", 0.1307, 0.3491, 0.119], ["O", 0.7195, 0.0821, 0.3905], ["O", 0.158, 0.5001, 0.9124], ["P", 0.5719, 0.6894, 0.4258], ["O", 0.0563, 0.3763, 0.0302], ["P", 0.1189, 0.8444, 0.4733], ["P", 0.7506, 0.676, 0.5504], ["O", 0.669, 0.8856, 0.7833], ["O", 0.168, 0.7625, 0.7187], ["O", 0.5709, 0.9013, 0.1558], ["O", 0.8592, 0.8651, 0.7583]]}, "run_times": ["r²SCAN and HSE06 on the channel's crystal in our DFT code (8 atoms): 322 s on 16 vCPUs (Intel Xeon).", "melt, quench and vibrations of the glass with PET-MAD, 6 runs (112 atoms): 1,100 to 1,653 s each on 4 vCPUs (Intel Xeon).", "r²SCAN relaxation of the glass in our DFT code, 6 runs (112 atoms): 494 to 1,144 s each on 16 vCPUs (AMD EPYC, Intel Xeon).", "levels of the glass in our DFT code, once with HSE06 and twice with dielectric-dependent PBE0, 6 runs (112 atoms): 180 to 362 s each on 16 vCPUs (AMD EPYC, Intel Xeon).", "melt and quench of the insulator on the channel with PET-MAD, 10 runs (260 atoms): 673 to 1,582 s each on 16 vCPUs (AMD EPYC, Intel Xeon).", "r²SCAN relaxation of the stack in our DFT code, 10 runs (260 atoms): 353 to 627 s each on 16 vCPUs (AMD EPYC, Intel Xeon)."]}